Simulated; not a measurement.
{"formula": "Er3Cu3Sb4", "space_group": "I-43d", "property": "orbital make-up of the electronic states", "method": {"name": "r²SCAN, with Löwdin's projections of the states", "program": "our DFT code", "known_error": "In our tests on 61 crystals, our DFT code and VASP agreed within 0.05 eV on a centre and 1 point on a share nine times in ten, but another choice of orbitals often changes a share by 10 to 60% of itself, and typically moves a centre by 0.1 eV, or by 0.3 for an early metal's d and 0.7 for a metal's p."}, "notes": ["Our DFT code projects the states on free atoms' orbitals, made orthogonal by Löwdin's method, and our own script averages over energy, so counts and shares are approximate.", "A shell's centre is the mean energy of the middle 80% of its filled states, over all its element's atoms, and its marks are the means around their 10% and 90% points. Its count includes its share of the bonds, so a formally empty shell has one too.", "Energies are from the valence-band top, and states are counted down to −12 eV, or −17 for Er 5d, Sb 5s and Sb 5p. A shell may have gaps between its marks, so its centre is a mean and needn't be a level. Weight in a distant band can pull a mark far out, and the centre too.", "The shares of the highest filled and the lowest empty state are means over any states that are degenerate with them. Those within 0.3 eV can differ, since a flatter band nearby can outweigh that state.", "The rest of the states lies in shells that aren't named, such as most elements' outer s, or in no orbital, as between the atoms. Most metals' empty p shells aren't projected on, so their neighbours' counts and shares take in part of that weight.", "The d shell of Er is wide enough to take in part of the neighbours' states, so its weight in the filled states can be too high.", "These states are calculated without spin–orbit coupling, which would split Sb 5p.", "The remaining notes are on the crystal's structure and ground state.", "Er is calculated as trivalent, with its 4f electrons held in the core, so their moment and levels are left out. Its PAW file is pslibrary's, regenerated with an added f projector that was set by agreement with VASP.", "With spin–orbit coupling a gap in r²SCAN is usually too narrow, so it needn't be nearer the real one than the gap without.", "The ground state's values with spin–orbit coupling are our DFT code's without it, plus the changes that VASP finds in r²SCAN, since our DFT code can't add it with our PAW files that hold 4f electrons in the core."], "caution": "The crystal's structure or ground state is in some doubt; see the notes after the results.", "values": {"filled_shells": {"Er 5d": {"electrons_per_atom": 2.2, "centre_eV": -2.92, "lower_mark_eV": null, "upper_mark_eV": -0.8}, "Cu 3d": {"electrons_per_atom": 9.7, "centre_eV": -3.66, "lower_mark_eV": -4.4, "upper_mark_eV": -2.6}, "Sb 5s": {"electrons_per_atom": 1.6, "centre_eV": -9.6, "lower_mark_eV": -10.9, "upper_mark_eV": -4.7}, "Sb 5p": {"electrons_per_atom": 3.8, "centre_eV": -2.98, "lower_mark_eV": -5.5, "upper_mark_eV": -0.7}}, "shares_within_0.3_eV_of_the_valence_band_top_percent": {"Sb 5p": 61, "Er 5d": 25, "Cu 3d": 6, "Sb 5s": 1, "the rest": 7}, "shares_within_0.3_eV_of_the_conduction_band_bottom_percent": {"Er 5d": 61, "Sb 5p": 17, "Cu 3d": 7, "Sb 5s": 1, "the rest": 14}, "shares_of_the_highest_filled_state_percent": {"Sb 5p": 61, "Er 5d": 28, "Cu 3d": 5, "Sb 5s": 1, "the rest": 6}, "shares_of_the_lowest_empty_state_percent": {"Er 5d": 63, "Sb 5p": 14, "Cu 3d": 9, "the rest": 14}}, "structure": {"cell": {"a": 9.489}, "sites": [["Er", "12a", 0.375, 0, 0.25], ["Cu", "12b", 0.875, 0, 0.25], ["Sb", "16c", 0.0788, 0.0788, 0.0788]], "relaxed_in": "r²SCAN", "starting_structure": "a calculated one from the Materials Project"}, "ground_state": {"method": "r²SCAN", "program": "our DFT code", "energy_above_hull_meV_per_atom": 0, "magnetic_order_without_4f_moments": "none"}, "notes_on_the_results": {"notes": ["Part of Er 5d lies far down, among the s bands, which pull its lower mark down to −8.2 eV, so that isn't given as a value.", "The remaining notes are on the crystal's structure and ground state.", "The ground state's band edges weren't searched for again with spin–orbit coupling, so its gap with that may be too wide.", "Without spin–orbit coupling, a narrow gap in r²SCAN of a compound of Sb, Te, Hg or Tl can be too wide as well as too narrow."]}, "run_times": {"this_property": ["Our DFT code, r²SCAN single point with density of states (20 atoms, 5×5×5 k-mesh, 9×9×9 k-mesh for the density of states): 66 s on 16 vCPUs (AMD EPYC)."]}}